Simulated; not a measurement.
{"formula": "Bi2B8O15", "space_group": "P2_1", "property": "lattice thermal conductivity", "of": {"temperature_K": 600}, "method": {"name": "the phonons' Boltzmann equation with three-phonon, four-phonon and isotope scattering, and wave-like tunnelling between branches, on forces from r²SCAN", "program": "The DFT code, phono3py 4.13 and FourPhonon 1.3, with our own scripts for the force constants", "known_error": "In our tests near 300 K, some in PBEsol, crystals that were too anharmonic for this method or had imaginary modes came out at 0.3 to 4 times the measured value."}, "notes": ["The crystal is taken as perfectly ordered, and any mixing of its elements on one kind of site, as in a solid solution, would usually lower the conductivity, and greatly if their masses differ widely.", "An element's sites are numbered in the order in which the structure lists them.", "Wavevectors q are in the reciprocal axes of the conventional cell.", "The vibrations are calculated without spin–orbit coupling, which can shift them with such heavy atoms.", "The remaining notes are on the crystal's structure and ground state.", "With spin–orbit coupling a gap in r²SCAN is usually too narrow, so it needn't be nearer the real one than the gap without."], "caution": "Some of these results are doubtful; see the notes after them.", "values": {"conductivity_W_per_m_K": null}, "structure": {"cell": {"a": 4.324, "b": 22.235, "c": 6.489, "beta": 105.02}, "sites": [["Bi", "2a", 0.112, 0, 0.3948], ["Bi", "2a", 0.3243, 0.1366, 0.165], ["B", "2a", 0.0442, 0.3204, 0.2809], ["B", "2a", 0.0658, 0.2944, 0.9301], ["B", "2a", 0.072, 0.1385, 0.5827], ["B", "2a", 0.1153, 0.2513, 0.588], ["B", "2a", 0.1876, 0.8861, 0.0107], ["B", "2a", 0.216, 0.4979, 0.2349], ["B", "2a", 0.349, 0.6354, 0.2017], ["B", "2a", 0.3632, 0.9958, 0.9821], ["O", "2a", 0.0867, 0.3063, 0.4884], ["O", "2a", 0.0995, 0.096, 0.4169], ["O", "2a", 0.1048, 0.1987, 0.4852], ["O", "2a", 0.1109, 0.0021, 0.7825], ["O", "2a", 0.1124, 0.8441, 0.1482], ["O", "2a", 0.1177, 0.8723, 0.7951], ["O", "2a", 0.1543, 0.2522, 0.8064], ["O", "2a", 0.1601, 0.2838, 0.1468], ["O", "2a", 0.1728, 0.641, 0.9963], ["O", "2a", 0.2435, 0.6344, 0.3805], ["O", "2a", 0.3251, 0.1304, 0.7819], ["O", "2a", 0.3209, 0.4971, 0.0551], ["O", "2a", 0.3242, 0.9378, 0.0918], ["O", "2a", 0.3392, 0.0405, 0.1433], ["O", "2a", 0.3933, 0.4944, 0.4403]], "relaxed_in": "r²SCAN", "starting_structure": "a calculated one from the Materials Project"}, "ground_state": {"method": "r²SCAN", "program": "dft", "energy_above_hull_meV_per_atom": 10, "magnetic_order": "none"}, "notes_on_the_results": {"notes": ["The conductivity isn't settled, since the calculation gives its phonons a mean width of 22.8% of their frequencies, counting none as over 100%, which is too wide for the method, whose limit is 8%. That width may be the method's error, since the crystal has stiff bonds, with phonons up to 1554 cm⁻¹, and where such bonds swing, as in a molecular ion, this method can overstate four-phonon scattering. Without four-phonon scattering, whose calculated rates are unsure once they are so high, the mean width would be 5.3%. The fitted force constants give no imaginary phonon.", "The solution itself came to 1.30 W/(m K), as a mean over directions. That and the figures below may be far off, and count as no values. In our tests, crystals that were too anharmonic mostly came out at 0.4 to 0.9 times their measured conductivities, but CuI at 4 times. The force constants were fitted to the forces in 142 randomly displaced supercells, with Born charges found by perturbation theory with r²SCAN.", "By direction, the solution came to 1.57 W/(m K) along a, 1.00 along b and 1.43 along c, and its principal values are 1.00, 1.21 and 1.68. The lowest lies along b.", "The heat capacity is 2.74 MJ/(m³ K). In displacements as large as classical thermal motion's, the cubic forces are 17% of the harmonic ones. The strongest bonds set that figure, which says little of a loosely held atom. Over all the modes, most of which carry little heat, the phonons' widths are on average 22.8% of their frequencies, and would be 5.3% without four-phonon scattering. Four-phonon collisions make 26% of the scattering of those that carry the heat.", "Half of the heat is carried by phonons below 488 cm⁻¹, and nine tenths below 870, in a spectrum that reaches 1554. Half is carried by free paths of over 0.68 nm, in modes that hold 5.4% of the heat capacity. Half is carried by phonons that are faster than 2.2 km/s, and half by those that live longer than 0.33 ps. These medians follow whichever modes still carry the heat, so more scattering can raise them.", "By frequency, in steps of 200 cm⁻¹ from zero, the shares of the heat are 15, 17, 44, 12, 5 and 3%, with 2% above 1200. By branch, counted from the lowest at each wavevector, the first 6 carry 1, 1, 3, 1, 1 and 0%, and the other 144 together 92%.", "These are the 8 modes with the largest shares of the heat on this mesh of 105 wavevectors, each with its number of equivalent wavevectors, its frequency, speed and lifetime, and their joint share: branch 3 at q = (0, 1/3, 0), ×2, 13 cm⁻¹, 2.5 km/s, 9.9 ps, 1.7%; branch 8 at q = (1/7, 1/3, 0), ×4, 60 cm⁻¹, 3.0 km/s, 0.77 ps, 1.0%; branch 8 at q = (0, 1/3, 1/5), ×4, 55 cm⁻¹, 2.6 km/s, 1.1 ps, 1.0%; branch 76 at q = (3/7, 1/3, 0), ×4, 570 cm⁻¹, 5.2 km/s, 0.46 ps, 0.8%; branch 75 at q = (3/7, 1/3, 0), ×4, 569 cm⁻¹, 5.3 km/s, 0.42 ps, 0.8%; branch 76 at q = (3/7, 1/3, 1/5), ×4, 570 cm⁻¹, 5.2 km/s, 0.42 ps, 0.8%; branch 75 at q = (3/7, 1/3, 1/5), ×4, 570 cm⁻¹, 5.1 km/s, 0.43 ps, 0.8%; branch 76 at q = (3/7, 1/3, −1/5), ×4, 567 cm⁻¹, 4.8 km/s, 0.43 ps, 0.6%. The modes nearest Γ also stand for the longer waves that the mesh misses, so their shares, and those of the lowest frequencies, depend on the mesh. The four-phonon rates are sampled at random, so the lifetime and share of a mode that is scattered mostly that way can be far off.", "It would be 23% higher without four-phonon scattering, 1% higher with one isotope of each element, and the same by relaxation times, which treat every collision as resisting the flow. Tunnelling between modes gives 71% of it, or 0.92 W/(m K), which is left out of the shares of the heat above. In grains of 100 nm, whose walls scatter every phonon, it is 1.29 W/(m K), or 99% as much. That includes 0.92 W/(m K) of tunnelling, which was calculated again with the walls' scattering added to the modes' widths. Of the heat in those grains, tunnelling aside, half is carried below 488 cm⁻¹ and nine tenths below 873, and the lowest three branches carry 5%. With tunnelling, the conductivity within such a grain is 1.56 W/(m K) along a, 1.00 along b and 1.43 along c. Tunnelling isn't calculated again for the mean values without four-phonon scattering and with one isotope of each element, but is held at 0.92 W/(m K).", "By the fitted force constants, the lowest optical mode at Γ is 15 cm⁻¹, moving the atoms mostly along a, with 66% of its kinetic energy on Bi (34% on Bi1 and 31% on Bi2) and 27% on O; and the lowest mode of the waves that double the cell, at q = (0, 1/2, 0), is 5 cm⁻¹, moving the atoms mostly along a, with 60% of its kinetic energy on Bi (30% on Bi2 and 30% on Bi1), 30% on O and 10% on B. Under 40 cm⁻¹ the fit can be off by tens of cm⁻¹, and can hide a weak instability. A mode can be low because its atoms are heavy, so these shares needn't show which atom is held most loosely.", "At 600 K its phonons are strongly damped. Heat then also shifts their frequencies, which is left out, and can change the value by a third or more. The widths and the four-phonon share may be too high, and the conductivity too low, since the crystal has stiff bonds, with phonons up to 1554 cm⁻¹, and where such bonds swing, as in a molecular ion, this method can overstate four-phonon scattering.", "In its harmonic spectrum, by frozen waves, a mode at Γ or on the zone's boundary is too soft, beside the calculation's noise, to be sure of its frequency or that it's real.", "The remaining notes are on the crystal's structure and ground state.", "The ground state's band edges weren't searched for again with spin–orbit coupling, so its gap with that may be too wide.", "Without spin–orbit coupling, a wide gap in r²SCAN of an oxide of Bi is typically within about 10% of the measured edge of absorption."]}, "run_times": {"this_property": ["Drawing of randomly displaced supercells: 16 s on 4 vCPUs (AMD EPYC).", "r²SCAN single point, 146 runs: from 10 s (150 atoms, 2 k-points) to 68 s (250 atoms, 3 k-points) on 16 vCPUs, summing to 61 min.", "r²SCAN DFPT permittivity and Born charges with their ground state (50 atoms, 21 k-points, further k-points of its own for the field's response): 47 s on 16 vCPUs (AMD EPYC).", "phono3py and FourPhonon, phonon Boltzmann transport with three-phonon scattering and randomly sampled four-phonon processes, after a fit of force constants to given forces (50 atoms, 105 three-phonon q-points): 1.9 h on 16 vCPUs (Intel Xeon).", "Together these used 48 vCPU-hours."]}}